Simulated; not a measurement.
{"formula": "Cu2PdF8", "space_group": "P2_1/c", "property": "electric field gradients and quadrupole couplings", "method": {"name": "r²SCAN+U (U = 3 eV on Cu)", "program": "dft", "known_error": "In our tests on 74 crystals, none a known magnet or with a U, 83 quadrupole couplings lay typically 10% from the measured ones, but small ones can be far off, and in four salts with nearly degenerate d orbitals Fe's Mössbauer splittings were mostly 1.6 to 3 times too large."}, "notes": ["The gradients are for atoms at rest. Vzz is the tensor's principal value of largest size. A coupling is the size of eQVzz/h, for the isotope's tabulated quadrupole moment Q (Stone, IAEA, INDC(NDS)-0833, 2021). A site's number counts its element's sites in the structure's order.", "The gradients are those of the magnetic state, whose order, uneven filling of the orbitals or slight distortion can give a site a gradient or an asymmetry that the structure's symmetry forbids. Where it makes a site's atoms differ, the largest is given. An NQR line leaves out the hyperfine field of that order, which would split it.", "The remaining notes are on the crystal's structure and ground state.", "In our tests on five chlorides and bromides, the gap in r²SCAN with a U was up to 1.5 eV too narrow. We have tested no fluoride, whose gap may be several eV too narrow.", "r²SCAN+U can choose the wrong magnetic order, or give one to a crystal that really has none.", "Where Cu is beyond divalent, the gap and the moments can be false: r²SCAN with a U gave both to LaCuO₃, whose films are paramagnetic metals (Wang et al., arXiv:2504.07369, 2025)."], "caution": "The crystal's structure or ground state is in some doubt; see the notes after the results.", "structure": {"cell": {"a": 4.859, "b": 11.745, "c": 5.265, "beta": 114.74}, "sites": [["Cu", "4e", 0.3036, 0.1701, 0.612], ["Pd", "2a", 0, 0, 0], ["F", "4e", 0.0097, 0.5904, 0.1985], ["F", "4e", 0.0708, 0.137, 0.8329], ["F", "4e", 0.5032, 0.7206, 0.11], ["F", "4e", 0.5767, 0.0244, 0.7838]], "relaxed_in": "r²SCAN+U (U = 3 eV on Cu)", "starting_structure": "a guess, made by putting other elements into another crystal's structure, and relaxing or resizing it with learned potentials"}, "values": {"sites": {"Cu": {"Vzz_1e21_V_per_m2": -23.0, "asymmetry": 0.14, "Vzz_axis": "at 84° to its shortest bond (to F)", "isotope": "63Cu", "quadrupole_coupling_size_MHz": 122, "highest_NQR_line_MHz": 61.4}, "Pd": {"Vzz_1e21_V_per_m2": null}, "F1": {"Vzz_1e21_V_per_m2": 21.7, "asymmetry": 0.3}, "F2": {"Vzz_1e21_V_per_m2": 21.1, "asymmetry": 0.38}, "F3": {"Vzz_1e21_V_per_m2": 11.9, "asymmetry": 0.77}, "F4": {"Vzz_1e21_V_per_m2": 24.2, "asymmetry": 0.15}}}, "ground_state": {"method": "r²SCAN+U", "program": "dft", "energy_above_hull_meV_per_atom": 31, "magnetic_order": "antiferromagnetic"}, "notes_on_the_results": {"notes": ["In 10²¹ V/m², Vzz comes out as −6.88 (asymmetry 0.26) at Pd. That isn't given as a value, since it's what is left of large parts that cancel, on which our codes have disagreed.", "Among the atoms of Cu, Vzz lies along 2 different directions.", "By Löwdin's projections, Cu's d orbitals hold 9.13 electrons, and dxy + dx²−y² − (dxz + dyz)/2 − dz² is −0.76, with z along the axis of Vzz. These counts move charge from anions to cations, so they compare only between sites with like neighbours, and to about 0.03 electron. A positive imbalance makes Vzz more positive, but uneven p orbitals, which aren't counted, often outweigh it.", "The remaining notes are on the crystal's structure and ground state.", "The crystal's relaxation moved far from the starting structure.", "The electrons with a U may settle in several states, and this is the lowest that a search found in this cell."]}, "run_times": {"this_property": ["r²SCAN+U single point with electric field gradients (22 atoms, 140 k-points, spin-polarised): 55 s on 16 vCPUs (AMD EPYC).", "r²SCAN+U single point (22 atoms, 140 k-points, spin-polarised): 76 s on 16 vCPUs (AMD EPYC).", "Together these used 35 vCPU-minutes."]}}